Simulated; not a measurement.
{"formula": "Ni2Ge", "space_group": "P4/nmm", "property": "electric field gradients and quadrupole couplings", "method": {"name": "r²SCAN", "program": "our DFT code", "known_error": "In our tests on 74 crystals, 83 quadrupole couplings of various elements lay typically 10% from the measured ones, and within 25% four times in five, though small ones can be far off."}, "notes": ["The gradients are for atoms at rest. Vzz is the tensor's principal value of largest size. A coupling is the size of eQVzz/h, for the isotope's tabulated quadrupole moment Q (Stone, IAEA, INDC(NDS)-0833, 2021). A site's number counts its element's sites in the structure's order."], "caution": "Some of these results are doubtful; see the notes after them.", "structure": {"origin_choice": 2, "cell": {"a": 3.492, "c": 5.953}, "sites": [["Ni", "2a", 0.75, 0.25, 0], ["Ni", "2c", 0.25, 0.25, 0.3479], ["Ge", "2c", 0.25, 0.25, 0.7336]], "relaxed_in": "r²SCAN", "starting_structure": "a calculated one from the Alexandria database"}, "values": {"sites": {"Ni1": {"Vzz_1e21_V_per_m2": 2.09, "asymmetry": 0.0, "isotope": "61Ni", "quadrupole_coupling_size_MHz": 8.18, "highest_NQR_line_MHz": 4.09}, "Ni2": {"Vzz_1e21_V_per_m2": -2.57, "asymmetry": 0.0, "isotope": "61Ni", "quadrupole_coupling_size_MHz": 10.1, "highest_NQR_line_MHz": 5.04}, "Ge": {"Vzz_1e21_V_per_m2": -5.48, "asymmetry": 0.0, "Vzz_axis": "along c (towards a neighbouring Ni)", "isotope": "73Ge", "quadrupole_coupling_size_MHz": 26.0, "highest_NQR_line_MHz": 4.33}}}, "ground_state": {"method": "r²SCAN", "program": "our DFT code", "energy_above_hull_meV_per_atom": 25, "magnetic_order": "none"}, "notes_on_the_results": {"notes": ["By Löwdin's projections, Ge's p orbital along the axis of Vzz holds 1.11 electrons, and the two across it 1.04 each on average. These counts move charge from anions to cations, so they compare only between sites with like neighbours, and to about 0.03 electron. In our tests an imbalance of under 0.2 electron followed the gradient poorly.", "The gradient at Ni1 and Ni2 is less sure than the known error says. In our repeats of gradients over 0.3 × 10²¹ V/m² that passed our other checks, our DFT code's and VASP's sizes differed by over a quarter at 17 of 48 sites of Ni and 12 of 44 of Ir, against 4% of all others.", "At Ni1 and Ni2, a coarser mesh of k-points may change the gradient by up to a quarter, or by 0.04 × 10²¹ V/m² where it is small.", "The remaining notes are on the crystal's structure and ground state.", "Another structure of this formula, one from the Materials Project in space group Pnma, lies 22 meV per atom below the crystal."]}, "run_times": {"this_property": ["Our DFT code, r²SCAN single point with electric field gradients (6 atoms, 5,488 k-points): 15 s on 16 vCPUs (AMD EPYC).", "Our DFT code, r²SCAN single point with electric field gradients (6 atoms, 2,592 k-points): 22 s on 4 vCPUs (AMD EPYC).", "Our DFT code, r²SCAN single point (6 atoms, 1,210 k-points): 18 s on 4 vCPUs (AMD EPYC).", "Together these used 6.7 vCPU-minutes."]}}